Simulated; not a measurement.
{"formula": "Ba2BiAlSe5", "space_group": "Cmc2_1", "property": "spontaneous polarisation and its reversal", "method": {"name": "r²SCAN+rVV10, by the Berry phase along a path from a relaxed non-polar structure, at 0 K", "program": "The DFT code, with our own scripts for that structure, the path, the branch and the barrier", "known_error": "In our tests on 22 ferroelectric phases, the polarisation at 0 K was typically 28% from the one measured at finite temperature and usually too high, by half or more in all five with barriers under 5 meV per atom. At worst it was 6.6 times the measured one in SrBi₂Ta₂O₉ and 3.5 times in Sn₂P₂S₆, or 1.9 and 2.3 times other published values, which we took up only after seeing those misses. No measurement tests the barrier or the field."}, "notes": ["The polarisation is the change from the reference, a non-polar structure halfway to the reversed crystal, on the one branch that the Berry phase follows over 6 points of a path from there to the crystal, which are interpolated and not relaxed. It is the charge that this route carries, and one that moves other atoms, or turns whole molecules, can give another size or the opposite sign.", "The reference was relaxed with its symmetry held, and is given with its own axes, origin and order of sites.", "The ideal field comes from the path's steepest slope of the energy against the polarisation, with the whole crystal turning over at once. Real crystals switch at far lower fields, by moving the walls between domains, if they don't break down first.", "The search went on to far references, which take a large shear, or a shift of over 1.2 Å for some atom or 0.56 Å as a root mean square.", "Of three far references that were found, DFT was given only the two that a learned potential, PET-OMat, chose after relaxing each itself. No value here is the potential's.", "References were sought only in the crystal's primitive cell. An antipolar order that needs a larger cell wasn't tried, and could lie far lower, even below the crystal.", "Where a cation has a lone pair, as Pb, Bi and Sn can, r²SCAN can greatly overstate the polar distortion, as it did in PbTiO₃ and Sn₂P₂S₆.", "Spin–orbit coupling, which the path leaves out, may narrow the gap along it, and if it closes the gap the polarisation doesn't hold.", "The remaining notes are on the crystal's structure and ground state.", "Without spin–orbit coupling, the gap in r²SCAN+rVV10 of a compound of Pb, Bi or Po can be far wider than the real one, as it is in PbTe and Bi₂Te₃.", "With spin–orbit coupling a gap in r²SCAN+rVV10 is usually too narrow, so it needn't be nearer the real one than the gap without."], "caution": "Some of these results are doubtful; see the notes after them.", "structure": {"cell": {"a": 4.224, "b": 18.726, "c": 13.491}, "sites": [["Ba", "4a", 0, 0.1154, 0], ["Ba", "4a", 0, 0.1285, 0.3563], ["Bi", "4a", 0, 0.2039, 0.6538], ["Al", "4a", 0, 0.4461, 0.2657], ["Se", "4a", 0, 0.0299, 0.6722], ["Se", "4a", 0, 0.2911, 0.0091], ["Se", "4a", 0, 0.321, 0.3117], ["Se", "4a", 0, 0.3488, 0.6764], ["Se", "4a", 0, 0.4944, 0.9188]], "relaxed_in": "r²SCAN+rVV10", "starting_structure": "a calculated one from the Alexandria database"}, "values": {"spontaneous_polarisation_μC_per_cm2": 24.1, "switching_barrier_upper_bound_meV_per_atom": 177, "polar_well_depth_upper_bound_meV_per_atom": 148, "ideal_switching_field_upper_bound_MV_per_cm": 105, "its_components_along_the_axes_μC_per_cm2": {"c": 24.1}, "quanta_between_branches_μC_per_cm2": {"c": 40.5}, "shifts_along_the_polarisation_Å": {"Ba1": 0.43, "Ba2": -0.14, "Bi": -0.19, "Al": 1.32, "Se1": 0.06, "Se2": -0.13, "Se3": -0.06, "Se4": 0.12, "Se5": 0.02}, "reference_band_gap_eV": 0.55, "reference_energy_above_the_crystal_meV_per_atom": 148, "reference_structure": {"space_group": "Cmcm", "cell": {"a": 4.434, "b": 19.666, "c": 12.259}, "sites": [["Ba", "8f", 0, 0.3947, 0.0506], ["Bi", "4c", 0, 0.7359, 0.25], ["Al", "4c", 0, 0.1081, 0.25], ["Se", "4a", 0, 0, 0], ["Se", "4c", 0, 0.5532, 0.25], ["Se", "4c", 0, 0.8692, 0.25], ["Se", "8f", 0, 0.1962, 0.1013]]}}, "ground_state": {"method": "r²SCAN+rVV10", "program": "dft", "energy_above_hull_meV_per_atom": 0, "magnetic_order": "none"}, "notes_on_the_results": {"notes": ["The shifts of the crystal's sites run from the reference to the crystal, and are measured from the mean of the Se atoms. The largest shift in any direction is 1.67 Å, of Al.", "The path has a hump, 60% of the way from the crystal to the reference. It may be far smaller or absent on a better path, and another route could be easier. Without the hump, the barrier would be the reference's own height.", "The path has a gap at every point that was calculated.", "A far one, in space group C2/c, lies 265 meV per atom above the crystal. It gives no polarisation, since it has no gap, or one under 0.15 eV, in r²SCAN+rVV10 (whose gaps are usually too narrow).", "A far one, in space group P2_1/c, lies 419 meV per atom above the crystal. It gives no polarisation, since on the way to it the gap closes, or falls under 0.15 eV, in r²SCAN+rVV10 (whose gaps are usually too narrow)."]}, "run_times": {"this_property": ["r²SCAN+rVV10 relaxation, 6 runs (18 atoms): from 11 s (24 k-points, 2 steps) to 52 s (80 k-points, 6 steps) on 16 vCPUs (AMD EPYC), summing to 2.7 min.", "r²SCAN+rVV10 single point, 3 runs (18 atoms): from 15 s (64 k-points) to 30 s (192 k-points) on 16 vCPUs (AMD EPYC), summing to 62 s.", "r²SCAN+rVV10 single point with band energies, 5 runs (18 atoms): from 15 s (24 k-points, bands at 20 k-points) to 27 s (80 k-points, bands at 69 k-points) on 16 vCPUs (AMD EPYC), summing to 1.8 min.", "r²SCAN+rVV10 single point with Berry-phase polarisation, 11 runs (18 atoms): from 14 s (72 k-points) to 32 s (108 k-points) on 16 vCPUs (AMD EPYC), summing to 4.2 min.", "The learned potential PET-OMat, screening of polarisation-switching paths (18 atoms, 3 paths): 24 s on 4 vCPUs (AMD EPYC).", "r²SCAN+rVV10 single point with Berry-phase polarisation, stopped by an error, 2 runs (18 atoms, 108 k-points): 81 s to 1.7 min each on 16 vCPUs (AMD EPYC).", "Together these used 3.4 vCPU-hours."]}}